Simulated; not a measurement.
{"formula": "BaLu2CuO5", "space_group": "Pnma", "property": "magnetic ordering temperature, exchange couplings and magnons", "method": {"name": "r²SCAN+U (U = 3 eV on Cu) fit to collinear orders' energies, with a classical Monte Carlo", "program": "The DFT code and UppASD 6.0.2", "known_error": "Our tests had too few crystals with such spins to give its error."}, "notes": ["The couplings are from the energies of collinear orders, with the relaxed crystal held. 15 runs were made, in cells of up to 72 atoms. The k-meshes have 12 to 24 points.", "Without a U, this fit gave KCuF₃ five times its measured temperature, so with spins on Cu its temperatures may be far too high.", "The Curie–Weiss temperature is much rougher than an ordering temperature, and can have the wrong sign where couplings compete.", "A coupling's neighbours are the number of such pairs that an atom of its first site has, on average.", "With the same couplings, quantum spins S would have mean-field and Curie–Weiss temperatures (S + 1)/S times as large as these classical ones.", "With a U the couplings and magnons may still be too strong. Classical spins order too low, which can hide that in the temperature.", "The remaining notes are on the crystal's structure and ground state.", "In our tests on ten oxides and oxychlorides of divalent Cu, the gap in r²SCAN with a U missed measured ones by 0.4 eV on average, and was from 1.0 too narrow to 0.4 too wide.", "r²SCAN+U can choose the wrong magnetic order, or give one to a crystal that really has none."], "caution": "Some of these results are doubtful; see the notes after them.", "values": {"neel_temperature_K": 18, "mean_field_temperature_K": 34, "curie_weiss_temperature_K": -35, "model_keeps_the_order": true, "magnon_bandwidth_meV": 19, "fastest_magnon_speed_km_per_s": 15, "mean_spins_with_what_they_induce_μB": {"Cu": 1.0}, "chief_couplings": [{"pair": "Cu–Cu", "distance_Å": 4.99, "neighbours": 4, "spins": "half opposed", "J_meV": 0.1}, {"pair": "Cu–Cu", "distance_Å": 5.59, "neighbours": 2, "spins": "opposed", "J_meV": -1.8}, {"pair": "Cu–Cu", "distance_Å": 6.23, "neighbours": 2, "spins": "half opposed", "J_meV": -0.39}, {"pair": "Cu–Cu", "distance_Å": 8.22, "neighbours": 4, "spins": "opposed", "J_meV": -1.27}]}, "structure": {"cell": {"a": 12, "b": 5.595, "c": 7.044}, "sites": [["Ba", "4c", 0.0959, 0.25, 0.0712], ["Lu", "4c", 0.2118, 0.25, 0.617], ["Lu", "4c", 0.4261, 0.25, 0.8979], ["Cu", "4c", 0.3399, 0.25, 0.2863], ["O", "4c", 0.3986, 0.25, 0.5862], ["O", "8d", 0.0677, 0.5043, 0.662], ["O", "8d", 0.2277, 0.0024, 0.3597]], "relaxed_in": "r²SCAN+U (U = 3 eV on Cu)", "starting_structure": "a measured one from the Crystallography Open Database"}, "ground_state": {"method": "r²SCAN+U", "program": "dft", "energy_above_hull_meV_per_atom": 0, "magnetic_order": "antiferromagnetic"}, "notes_on_the_results": {"notes": ["They are fitted to E = −Σ J e·e over pairs of unit vectors, so a positive J favours parallel spins. There are 7 couplings, out to 8.2 Å, which take in those of longer bonds. Of the couplings, 3 are too small to tell from none, and taken as none. The fit misses the energies by 0.04 meV per spin, where those energies span 8.9 meV per spin.", "All of one atom's couplings add up to: Cu +8.66 meV. In such a sum each counts as positive where it favours this order. In the model, parallel spins lie 8.8 meV per spin above this order, with the structure held.", "In the model this order is stable against every small turn, so no spiral, canting or other order lies lower.", "In one direction its order has next to no stiffness, since its layers or chains are hardly coupled or since couplings cancel, and a lone layer or chain of such spins never quite orders. So the Monte Carlo's figure is only an estimate: the temperature at which the order spreads across the finite sample that was simulated, or across one of its layers. Whether and where the real crystal orders would depend on its anisotropy and on quantum fluctuations, which are left out.", "The magnons are from linear spin-wave theory without anisotropy. The long waves' speed in the slowest direction couldn't be settled."]}, "run_times": {"this_property": ["r²SCAN+U single point, 15 runs (spin-polarised): from 20 s (36 atoms, 24 k-points) to 3.0 min (72 atoms, 16 k-points) on 16 vCPUs (Intel Xeon), summing to 19 min.", "UppASD, classical Heisenberg Monte Carlo temperature scan with the model's ground state and spin waves (8 spins and 48 couplings per cell, supercells of some thousands of spins): 36 s on 16 vCPUs (AMD EPYC).", "Together these used 5.1 vCPU-hours."]}}